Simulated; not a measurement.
{"formula": "SnAsSe3", "space_group": "P6_3mc", "property": "plasma frequency and Fermi velocity", "method": {"name": "r²SCAN+rVV10", "program": "The DFT code and BoltzTraP2 26.3.1", "known_error": "In our tests on 28 metals, its plasma frequencies missed the measured ones by 13% in the median and were mostly too high, most of all in the magnets Fe and FeSn, at 1.7 and 2.6 times the measured."}, "notes": ["BoltzTraP2 interpolated the bands from 3264 irreducible k-points. The sums over the Fermi surface are at 300 K, without spin–orbit coupling. The plasma frequency is Drude's, unscreened. All electrons are taken to have one mean free path λ, which isn't calculated. Correlations that make electrons heavier are left out."], "structure": {"cell": {"a": 3.86, "c": 18.965}, "sites": [["Sn", "2a", 0, 0, 0], ["As", "2b", "1/3", "2/3", 0.1916], ["Se", "2a", 0, 0, 0.2663], ["Se", "2b", "1/3", "2/3", 0.6], ["Se", "2b", "1/3", "2/3", 0.9182]], "relaxed_in": "r²SCAN+rVV10", "starting_structure": "a calculated one from the Alexandria database"}, "values": {"plasma_frequency_eV": 2.66, "rms_fermi_velocity_1e5_m_per_s": 3.58, "resistivity_times_mean_free_path_1e-16_ohm_m2": 25.9, "lowest_plasma_frequency_eV": 2.54, "highest_plasma_frequency_eV": 2.89, "resistivity_times_mean_free_path_along_best_axis_1e-16_ohm_m2": 21.9, "resistivity_times_mean_free_path_along_worst_axis_1e-16_ohm_m2": 28.5}, "ground_state": {"method": "r²SCAN+rVV10", "program": "dft", "energy_above_hull_meV_per_atom": 81, "magnetic_order": "none"}, "notes_on_the_results": {"notes": ["The plasma frequency is 2.54 eV in the ab plane and 2.89 along c, with a root mean square of 2.66. On their own k-mesh, these sums have 0.52 states per eV and atom at the Fermi level.", "The resistivity times λ is 28.5 × 10⁻¹⁶ Ω m² in the ab plane and 21.9 along c, with a harmonic mean of 25.9."]}, "run_times": {"this_property": ["r²SCAN+rVV10 single point with band energies, 12 runs (10 atoms, 300 k-points): from 8 s (bands at 38 k-points) to 1.7 min (bands at 1,632 k-points) on 16 vCPUs (AMD EPYC), summing to 8.8 min.", "BoltzTraP2, band interpolation and Boltzmann transport, 5 runs (10 atoms, 2 bands): from 2 s (38 irreducible k-points) to 16 s (1,248 irreducible k-points) on 4 vCPUs (Intel Xeon), summing to 28 s.", "BoltzTraP2, band interpolation and Boltzmann transport (10 atoms, 2 bands, 3,264 irreducible k-points): 73 s on 32 vCPUs (AMD EPYC).", "Together these used 3.0 vCPU-hours."]}}